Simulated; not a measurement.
{"formula": "RhPtCuIn", "space_group": "F-43m", "property": "optical response and colour of a metal", "method": {"name": "r²SCAN", "program": "dft", "known_error": "In our tests on 21 metals, its reflectance near 633 nm missed the measured one by 4 percentage points in the median, but by 19 to 28 in copper, TiN and AuAl₂, and in an earlier test by 38 in VN."}, "notes": ["The spectrum is that of independent particles, without local fields or spin–orbit coupling. The free electrons' damping isn't calculated, but taken as 0.1 eV. The transitions between bands are smeared by 0.1 eV, and their lifetimes, which would smooth peaks and dips, are left out.", "A reflectance is a flat surface's at normal incidence, and the colour is that of its mirror reflection in daylight. They and ε are means over polarisations. The film is free-standing and has that mean ε, and the sunlight is AM1.5G. The sphere is far smaller than the wavelength, and a value for a range is a mean over photon energy.", "r²SCAN puts the filled d bands of Cu too high, so any transitions from them begin too low, in a true metal by some tenths of an eV.", "The lowest plasmon is taken as the first energy at which ε₁ rises through zero with an ε₂ under 2, or under 5 if that zero is sharp. The strongest peak of energy loss can lie far higher. Over 8 eV ε₁ often grazes zero, so the plasmon can be many eV wide, and another zero could have counted. Its energy hasn't been tested against measurement."], "values": {"unscreened_plasma_energy_of_free_electrons_eV": 5.14, "lowest_plasmon_eV": 16.31, "interband_onset_eV": null, "reflectance_percent": {"450 nm": 51, "550 nm": 52, "633 nm": 56, "650 nm": 57}, "permittivity_at_633_nm": {"ε1": -3.5, "ε2": 18}, "interband_ε2": {"0.5 eV": 16, "0.75 eV": 22, "1 eV": 31, "1.25 eV": 29, "1.5 eV": 23, "2 eV": 18, "3 eV": 11, "5 eV": 6.9}, "plasmonic_quality_−ε1/ε2_at_633_nm": 0.19, "colour_CIELAB": {"L*": 78, "a*": 0, "b*": 2, "C*": 2}, "sunlight_absorbed_by_an_opaque_piece_percent": 42, "daylight_through_a_10_nm_film_percent": 26, "absorption_of_a_small_sphere_in_water_um2_per_um3": {"400 to 700 nm": 18, "700 to 1350 nm": 5.3}, "mean_interband_ε2_from_800_to_2500_nm": 25}, "structure": {"cell": {"a": 6.215}, "sites": [["Rh", "4a", 0, 0, 0], ["Pt", "4b", 0.5, 0.5, 0.5], ["Cu", "4c", 0.25, 0.25, 0.25], ["In", "4d", 0.75, 0.75, 0.75]], "relaxed_in": "r²SCAN", "starting_structure": "a calculated one from the Alexandria database"}, "ground_state": {"method": "r²SCAN", "program": "dft", "energy_above_hull_meV_per_atom": 25, "magnetic_order": "none"}, "notes_on_the_results": {"notes": ["The mean ε₁ first rises through zero at 0.95 eV, but with an ε₂ of 32 that is too damped to count as a plasmon. The lowest zero that is sharp, or has little loss, is the plasmon at 16.31 eV.", "Up to 8 eV, the mean ε₂ of the transitions between bands has local peaks of 32 at 1.1 eV and 7.8 at 5.2 eV. It is already over 1 at 0.3 eV, the lowest energy that is looked at, so no onset is given. A clear window, in which it stays under 1 just above the plasmon, is looked for only where the plasmon lies under 5 eV.", "Between 0.5 and 5 eV, a small sphere of it in water absorbs with its most prominent peak at 4.52 eV, where its cross-section for each volume is 57 μm² per μm³ and ε is 0.28 + 6.1i. The sphere's plasmon needs ε₁ near −3.5 and a small ε₂."]}, "run_times": {"this_property": ["r²SCAN single point with independent-particle optics (4 atoms, 1,024 k-points, 64 bands, k·p interpolation between the k-points): 32 s on 4 vCPUs (AMD EPYC)."]}}